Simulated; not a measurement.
{"formula": "Mo", "space_group": "Im-3m", "property": "the elastic constants, and the bulk, shear and Young's moduli", "method": {"name": "small strains, starting from the crystal as relaxed in BLYP", "program": "our DFT code", "run_in": "BLYP", "as_run": ["Our DFT code strained the relaxed crystal, in BLYP."], "in_general": "The cell is strained slightly along each independent direction, its atoms are relaxed, and the elastic constants are read from the stresses, in the ground state's own method and magnetic order. The moduli are Hill's means for a dense polycrystal at 0 K. They say how a perfect crystal gives at first, and nothing of when it yields or breaks. Our DFT code, VASP or ABINIT gives the forces and stresses, and our own scripts fit the constants to them. Outside our DFT code they also relax the atoms, and they correct VASP's stress for its cutoff."}, "notes": ["Our DFT code strained the relaxed crystal, in BLYP."], "structure": {"cell": {"a": 3.202}, "sites": [["Mo", "2a", 0, 0, 0]], "relaxed_in": "BLYP", "starting_structure": "a measured one from the Crystallography Open Database"}, "values": {"bulk_modulus_in_GPa": 236, "shear_modulus_in_GPa": 100, "Young's_modulus_in_GPa": 264}, "notes_on_the_results": {"notes": ["Elastic constants in GPa (atoms relaxed under strains of about 2%): C₁₁ = 416, C₁₂ = 145, C₄₄ = 82.1.", "A polycrystal, by Hill's mean: bulk modulus 236 GPa, shear modulus 100 GPa, Young's modulus 264 GPa, Poisson's ratio 0.31."]}, "run_times": {"this_calculation": ["Our DFT code, BLYP relaxation in a fixed cell for the elastic constants, 2 runs (1 atom, 29×29×29 k-mesh, 1 step): 6 to 7 s each on 4 vCPUs (AMD EPYC)."]}}